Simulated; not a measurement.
{"formula": "Sr3YFe2O9", "space_group": "P-3m1", "property": "Bader charges", "method": {"name": "r²SCAN+U (U = 2.5 eV on Fe), with Bader's analysis of the density", "program": "our DFT code", "known_error": "In our tests on over 100 crystals, our DFT code's and VASP's mean charges of an element differed by 0.01 e in the median, and by about 0.3 e at most, in perchlorates, where our DFT code's match a calculation with all the electrons."}, "notes": ["A Bader charge is not an oxidation state: in a salt it's usually smaller, and in an alloy it also counts how the atoms share the space.", "Our own script averages the atoms' charges, and gives any maximum of the density on a bond between two like atoms of a non-metal or metalloid to those atoms.", "Electrons between the atoms, as in an electride, count as an atom's unless the density has a maximum there.", "The remaining notes are on the crystal's structure and ground state.", "r²SCAN+U can choose the wrong magnetic order, or give one to a crystal that really has none."], "caution": "The crystal's structure or ground state is in some doubt; see the notes after the results.", "structure": {"cell": {"a": 5.587, "c": 6.997}, "sites": [["Sr", "1a", 0, 0, 0], ["Sr", "2d", "1/3", "2/3", 0.3046], ["Y", "1b", 0, 0, 0.5], ["Fe", "2d", "1/3", "2/3", 0.8387], ["O", "3e", 0.5, 0, 0], ["O", "6i", 0.1764, 0.8236, 0.6897]], "relaxed_in": "r²SCAN+U (U = 2.5 eV on Fe)", "starting_structure": "a calculated one from the Alexandria database"}, "values": {"mean_charges_e": {"Sr": 1.63, "Y": 2.16, "Fe": 1.98, "O": -1.23}, "mean_basin_volumes_Å3": {"Sr": 16.2, "Y": 11.3, "Fe": 6.5, "O": 12.9}}, "ground_state": {"method": "r²SCAN+U", "program": "our DFT code", "energy_above_hull_meV_per_atom": 77, "magnetic_order": "ferromagnetic"}, "notes_on_the_results": {"notes": ["The remaining notes are on the crystal's structure and ground state.", "The Fe ions lie on a symmetry axis and, by a rough count from the net moment, may have their d level partly filled, and no run started from a Jahn–Teller distortion that alternates from ion to ion. So r²SCAN+U could have missed a gap that needs such a distortion, or an order of the orbitals or charges.", "The crystal comes out as a metal with its U, which suits insulators: a U favours moments, and an order of charges or orbitals that would open a gap can be missed."]}, "run_times": {"this_property": ["Our DFT code, r²SCAN+U single point with Bader charges (15 atoms, 1,152 k-points, spin-polarised): 49 s on 16 vCPUs (AMD EPYC)."]}}